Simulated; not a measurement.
{"material": "PtSeS on MoTeS", "family": "stacked monolayers of transition-metal dichalcogenides", "design": {"first": "MoTeS", "second": "PtSeS"}, "what": "The band offsets of one monolayer on another. The barrier for an electron is the second sheet's conduction edge less the first's, and for a hole the first's valence edge less the second's. Where a sheet's two faces are of different elements, the one named last faces the other sheet. A polar sheet's free structure may be given either way up. No sheet's stability was tested. Structures are Cartesian, in Å.", "method": "Each free sheet is relaxed in r²SCAN+rVV10 within its structure type, after a rough relaxation in PBEsol. Its band edges against the vacuum are HSE06's, with r²SCAN's shift by spin–orbit coupling. A slightly strained common cell, relaxed in r²SCAN+rVV10, adds the dipole that joining makes. It stands for a twisted or incommensurate stack, on which the spacing and binding depend. The sheets' mixing of states and screening of each other are left out, as are excitons, and an alloy is one ordered cell. All is in VASP, without spin polarisation.", "check_against_measurements": {"summary": "Five measured barriers for electrons, all between dichalcogenides of Mo, W or Pt, were missed by 0.07 eV on average, and the difference between two that share a sheet by 0.13 eV, against 0.29 for predicting no change. Three are differences of excitons' energies that neglect their binding, so are probably too small (Baranowski 2017, Catanzaro 2023, Zhao 2024), one is converted from a valence offset (Li 2021, with Goryca 2019's gaps), and the only one from tunnelling spectra was missed by 0.26 eV (Zhang 2025). No polar sheet, no sheet of Zr, Hf or Pd, and no gap or binding energy was checked.", "properties": {"barrier for electrons": {"bar": "missed, with only five measured junctions and four independent changes, where it asks for six of each (their error in a change was 0.13 eV, against 0.29 for predicting none)", "least_change_taken_as_resolved": "0.3 eV"}}, "failed": {"barrier for holes": "an error in a change of 1.12 eV, against a bar of 0.35 and 1.07 for predicting no change, mostly through three doubtful measurements among nine"}}, "caution": "Some of these results are doubtful; see the notes after them.", "first": {"name": "MoTeS", "formula": "MoTeS", "structure_type": "trigonal prisms, like MoS₂", "edges_against_the_facing_vacuum_eV": {"r2SCAN": {"valence": -6.036, "conduction": -4.918}, "HSE06": {"valence": -6.316, "conduction": -4.807}, "HSE06_with_spin_orbit_shift": {"valence": -6.302, "conduction": -4.812}}, "edges_in_this_cell's_zone": ["0.06 Å⁻¹ from Γ", "K"], "gap_eV": 1.49, "least_direct_gap_eV": 1.747, "vacuum_rise_from_far_to_facing_side_eV": 1.564, "before_relaxing": {"symbols": ["S", "Mo", "Te"], "cell": [[3.1571, 0.0, 0.0], [-1.57855, 2.734129, 0.0], [0.0, 0.0, 17.622371]], "positions": [[-0.0, 1.822753, 7.0], [0.0, 0.0, 8.576602], [-0.0, 1.822753, 10.622371]]}, "relaxed": {"symbols": ["S", "Mo", "Te"], "cell": [[3.353592, 0.0, 0.0], [-1.676796, 2.904296, 0.0], [0.0, 0.0, 17.358721]], "positions": [[-0.0, 1.936197, 7.0], [-0.0, 0.0, 8.468787], [-0.0, 1.936197, 10.358721]]}}, "second": {"name": "PtSeS", "formula": "PtSeS", "structure_type": "octahedra, like CdI₂", "edges_against_the_facing_vacuum_eV": {"r2SCAN": {"valence": -6.623, "conduction": -4.838}, "HSE06": {"valence": -6.923, "conduction": -4.655}, "HSE06_with_spin_orbit_shift": {"valence": -6.786, "conduction": -4.675}}, "edges_in_this_cell's_zone": ["Γ", "0.45 Å⁻¹ from Γ"], "gap_eV": 2.111, "least_direct_gap_eV": 2.29, "vacuum_rise_from_far_to_facing_side_eV": 0.744, "before_relaxing": {"symbols": ["S", "Pt", "Se"], "cell": [[3.4463, 0.0, 0.0], [-1.72315, 2.984583, 0.0], [0.0, 0.0, 16.970596]], "positions": [[-0.0, 1.989722, 7.0], [0.0, 0.0, 8.359818], [1.72315, 0.994861, 9.970596]]}, "relaxed": {"symbols": ["S", "Pt", "Se"], "cell": [[3.606292, 0.0, 0.0], [-1.803146, 3.12314, 0.0], [0.0, 0.0, 16.576884]], "positions": [[-0.0, 2.082093, 7.0], [-0.0, 0.0, 8.224162], [1.803146, 1.041047, 9.576884]]}}, "alignment": "type I, with both carriers lowest in MoTeS", "barriers_from_first_into_second_eV": {"electron": 0.115, "hole": 0.506}, "stack": {"principal_strains": [[0.0167, 0.0167], [-0.0159, -0.0159]], "spacing_A": 3.29, "rigid_binding_meV_per_A2": 16.25, "rise_of_second_sheet_by_the_dipole_eV": -0.022, "before_relaxing": {"symbols": ["S", "Mo", "Te", "S", "Mo", "Te", "S", "Mo", "Te", "S", "Mo", "Te", "S", "Mo", "Te", "S", "Mo", "Te", "S", "Mo", "Te", "S", "Mo", "Te", "S", "Mo", "Te", "S", "Mo", "Te", "S", "Mo", "Te", "S", "Mo", "Te", "S", "Mo", "Te", "S", "Pt", "Se", "S", "Pt", "Se", "S", "Pt", "Se", "S", "Pt", "Se", "S", "Pt", "Se", "S", "Pt", "Se", "S", "Pt", "Se", "S", "Pt", "Se", "S", "Pt", "Se", "S", "Pt", "Se", "S", "Pt", "Se", "S", "Pt", "Se"], "cell": [[12.29369, 0.0, 0.0], [-6.146846, 10.646647, 0.0], [0.0, 0.0, 23.337605]], "positions": [[-1.418504, 8.46272, 10.358721], [-2.837006, 9.827675, 8.889934], [-1.418504, 8.46272, 7.0], [1.891336, 7.643747, 10.358721], [0.472833, 9.008702, 8.889934], [1.891336, 7.643747, 7.0], [5.201176, 6.824774, 10.358721], [3.782673, 8.189729, 8.889934], [5.201176, 6.824774, 7.0], [8.511015, 6.005801, 10.358721], [7.092513, 7.370756, 8.889934], [8.511015, 6.005801, 7.0], [-0.472835, 5.186828, 10.358721], [-1.891338, 6.551783, 8.889934], [-0.472835, 5.186828, 7.0], [2.837005, 4.367856, 10.358721], [1.418502, 5.73281, 8.889934], [2.837005, 4.367856, 7.0], [6.146844, 3.548883, 10.358721], [4.728342, 4.913837, 8.889934], [6.146844, 3.548883, 7.0], [9.456684, 2.72991, 10.358721], [8.038182, 4.094864, 8.889934], [9.456684, 2.72991, 7.0], [0.472834, 1.910937, 10.358721], [-0.945669, 3.275892, 8.889934], [0.472834, 1.910937, 7.0], [3.782674, 1.091964, 10.358721], [2.364171, 2.456919, 8.889934], [3.782674, 1.091964, 7.0], [7.092513, 0.272991, 10.358721], [5.674011, 1.637946, 8.889934], [7.092513, 0.272991, 7.0], [4.255507, 10.100666, 10.358721], [8.98385, 0.818973, 8.889934], [4.255507, 10.100666, 7.0], [-4.728343, 9.281693, 10.358721], [0.0, 0.0, 8.889934], [-4.728343, 9.281693, 7.0], [8.505794, 0.17, 13.760721], [9.530267, 1.944441, 14.984883], [7.481319, 1.944441, 16.337605], [5.432371, 5.493324, 13.760721], [6.456844, 7.267765, 14.984883], [4.407896, 7.267765, 16.337605], [5.432371, 1.944442, 13.760721], [6.456845, 3.718882, 14.984883], [4.407896, 3.718882, 16.337605], [-0.714475, 9.042206, 13.760721], [6.456845, 0.17, 14.984883], [4.407897, 0.17, 16.337605], [2.358948, 7.267765, 13.760721], [3.383422, 9.042206, 14.984883], [1.334473, 9.042206, 16.337605], [2.358948, 3.718883, 13.760721], [3.383422, 5.493324, 14.984883], [1.334474, 5.493323, 16.337605], [2.358949, 0.17, 13.760721], [3.383422, 1.944441, 14.984883], [1.334474, 1.944441, 16.337605], [-0.714474, 5.493324, 13.760721], [0.309999, 7.267765, 14.984883], [-1.738949, 7.267765, 16.337605], [-0.714474, 1.944442, 13.760721], [0.31, 3.718882, 14.984883], [-1.738949, 3.718882, 16.337605], [5.43237, 9.042206, 13.760721], [0.31, 0.17, 14.984883], [10.554742, 0.17, 16.337605], [-3.787897, 7.267765, 13.760721], [-2.763423, 9.042206, 14.984883], [-4.812372, 9.042206, 16.337605], [8.505793, 3.718883, 13.760721], [-2.763423, 5.493324, 14.984883], [7.481319, 5.493323, 16.337605]]}, "relaxed": {"symbols": ["S", "Mo", "Te", "S", "Mo", "Te", "S", "Mo", "Te", "S", "Mo", "Te", "S", "Mo", "Te", "S", "Mo", "Te", "S", "Mo", "Te", "S", "Mo", "Te", "S", "Mo", "Te", "S", "Mo", "Te", "S", "Mo", "Te", "S", "Mo", "Te", "S", "Mo", "Te", "S", "Pt", "Se", "S", "Pt", "Se", "S", "Pt", "Se", "S", "Pt", "Se", "S", "Pt", "Se", "S", "Pt", "Se", "S", "Pt", "Se", "S", "Pt", "Se", "S", "Pt", "Se", "S", "Pt", "Se", "S", "Pt", "Se", "S", "Pt", "Se"], "cell": [[12.29369, 0.0, 0.0], [-6.146846, 10.646647, 0.0], [0.0, 0.0, 23.251448]], "positions": [[-1.423544, 8.459, 10.314477], [-2.838805, 9.828416, 8.870378], [-1.418703, 8.462895, 7.001186], [1.886433, 7.648376, 10.309058], [0.470193, 9.009757, 8.866832], [1.891363, 7.643627, 7.000413], [5.199627, 6.828385, 10.322784], [3.782913, 8.191064, 8.869236], [5.201359, 6.825034, 7.002306], [8.511122, 6.000285, 10.320869], [7.092957, 7.371042, 8.871128], [8.510811, 6.00596, 7.002026], [-0.470569, 5.182327, 10.306084], [-1.892426, 6.550592, 8.866929], [-0.473026, 5.18693, 7.0], [2.840982, 4.373231, 10.312934], [1.41923, 5.733454, 8.865202], [2.837127, 4.367815, 7.000919], [6.148445, 3.549582, 10.323867], [4.730379, 4.915862, 8.868311], [6.14685, 3.549019, 7.001858], [9.458799, 2.726592, 10.322552], [8.039223, 4.093438, 8.868825], [9.456738, 2.729744, 7.001862], [0.478961, 1.911292, 10.319744], [-0.944926, 3.273192, 8.867534], [0.472694, 1.91056, 7.002052], [3.784994, 1.09308, 10.325108], [2.36539, 2.457473, 8.868974], [3.782364, 1.091939, 7.002381], [7.088329, 0.273538, 10.322444], [5.673177, 1.638709, 8.86901], [7.092404, 0.273138, 7.001849], [4.252891, 10.103609, 10.323852], [8.98302, 0.817958, 8.869534], [4.255781, 10.100487, 7.002636], [-4.728798, 9.280094, 10.326124], [9.8e-05, -0.000708, 8.871573], [-4.728543, 9.281868, 7.003155], [8.508223, 0.170181, 13.606705], [9.529799, 1.944564, 14.859385], [7.481283, 1.944792, 16.251448], [5.433989, 5.488442, 13.60693], [6.45662, 7.267635, 14.857385], [4.408438, 7.267037, 16.2486], [5.433721, 1.944899, 13.605001], [6.456506, 3.718516, 14.859816], [4.408191, 3.717124, 16.25062], [-0.709213, 9.046593, 13.612031], [6.457572, 0.171125, 14.858262], [4.409432, 0.16992, 16.249593], [2.363908, 7.264581, 13.616058], [3.384579, 9.043018, 14.859168], [1.335786, 9.044077, 16.249785], [2.35562, 3.712644, 13.61381], [3.383915, 5.492181, 14.859333], [1.335201, 5.492588, 16.249189], [2.358311, 0.171072, 13.604505], [3.383806, 1.942831, 14.859263], [1.334303, 1.942941, 16.24849], [-0.717157, 5.496636, 13.619066], [0.310349, 7.268545, 14.86297], [-1.7397, 7.268341, 16.249105], [-0.720629, 1.945149, 13.607865], [0.309127, 3.717851, 14.86181], [-1.741082, 3.719529, 16.24986], [5.434058, 9.039018, 13.603878], [0.309846, 0.169784, 14.85482], [10.555436, 0.170757, 16.248275], [-3.786597, 7.273089, 13.606967], [-2.763741, 9.043006, 14.858404], [-4.812799, 9.042607, 16.247263], [8.502255, 3.720038, 13.607054], [-2.765277, 5.494102, 14.858864], [7.480148, 5.493267, 16.249685]]}}, "notes_on_the_results": {"warnings": ["One barrier is too near zero for this method to settle the type of alignment."]}, "run_times": ["r²SCAN+rVV10 relaxation of a free sheet in VASP, on 10×10 k-points (3 atoms): 472 s on 16 vCPUs (Intel Xeon).", "r²SCAN and HSE06 bands of a free sheet in VASP, on 18×18 k-points, 2 runs (3 atoms): 262 to 274 s each on 16 vCPUs (AMD EPYC, Intel Xeon).", "r²SCAN bands of a free sheet with spin–orbit coupling in VASP, on 36×36 k-points, 2 runs (3 atoms): 374 to 470 s each on 16 vCPUs (Intel Xeon).", "r²SCAN+rVV10 relaxation of a free sheet in VASP, on 9×9 k-points (3 atoms): 334 s on 16 vCPUs (Intel Xeon).", "r²SCAN+rVV10 search for the stack's spacing in VASP, on 2×2 k-points (75 atoms): 1,330 s on 60 vCPUs (Intel Xeon).", "r²SCAN+rVV10 relaxation of the stack in VASP, on 2×2 k-points (75 atoms): 4,396 s on 60 vCPUs (Intel Xeon).", "r²SCAN+rVV10 energy and dipole of the stack in VASP, on 2×2 k-points (75 atoms): 1,249 s on 60 vCPUs (Intel Xeon).", "r²SCAN+rVV10 energy and dipole of the stack's lower sheet in VASP, on 2×2 k-points (39 atoms): 317 s on 60 vCPUs (Intel Xeon).", "r²SCAN+rVV10 energy and dipole of the stack's upper sheet in VASP, on 2×2 k-points (36 atoms): 377 s on 60 vCPUs (Intel Xeon)."]}